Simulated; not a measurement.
{"formula": "ZrNiCuSi2", "space_group": "I-4m2", "property": "relaxed structure and formation energy", "method": {"name": "r²SCAN", "program": "dft", "known_error": "On alloys and other crystals with few anions or none in our tests, it missed measured formation enthalpies by 0.05 eV per atom and volumes by 1.5% on average. Its competing phases and elements may have used any of our builds. Put on one zero, their energies agreed within 0.13 meV per atom in nine of ten, but about one magnetic run in fifty ended in another state."}, "notes": ["A learned potential took the relaxation's first steps, and DFT finished it. No distortion of lower symmetry was looked for, except any that an order of spins or orbitals brings, so the crystal may be unstable against one.", "The hull is built from a list of measured and predicted phases of these elements, in the same method. Most of those were relaxed by a learned potential and then loosely by DFT, which in a few left the potential's cell as it was.", "In our tests the cohesive energies of 22 transition metals missed by 0.4 eV per atom on average, and a compound carries its elements' errors in proportion.", "The states at the Fermi level are averaged over about 0.1 eV.", "Our list of phases has no other structure of this formula, so none was compared."], "values": {"formation_energy_eV_per_atom": -0.698, "energy_above_hull_meV_per_atom": 0, "cohesive_energy_eV_per_atom": 5.41, "band_gap_eV": 0.0, "states_at_fermi_level_per_eV_per_atom": 0.25, "unenhanced_sommerfeld_coefficient_mJ_per_K2_per_mol_of_atoms": 0.6, "density_g_per_cm3": 6.46, "volume_Å3_per_atom": 13.86, "magnetic_order": "none", "dimensions_of_bonding": 3, "is_polar": false, "nearest_neighbours_Å": {"Cu–Si": 2.29, "Ni–Si": 2.29, "Zr–Si": 2.88}, "neighbours": {"Zr": "8 Si at 2.88 Å, 4 Ni at 3.11 Å, 4 Cu at 3.11 Å and 4 Zr at 3.74 Å", "Ni": "4 Si at 2.29 Å, 4 Cu at 2.64 Å and 4 Zr at 3.11 Å [distorted cuboctahedron]", "Cu": "4 Si at 2.29 Å, 4 Ni at 2.64 Å and 4 Zr at 3.11 Å [distorted cuboctahedron]", "Si": "2 Ni at 2.29 Å, 2 Cu at 2.29 Å, 1 Si at 2.31 Å and 4 Zr at 2.88 Å"}, "shortest_distances_of_other_pairs_Å": {"Ni–Ni": 3.74, "Cu–Cu": 3.74}, "lowest_mixture_of_other_formulas": [{"formula": "Zr2NiCu3Si4", "space_group": "P-4m2", "share_of_atoms": 0.667, "formation_energy_eV_per_atom": -0.607, "structure_is_by_analogy": true}, {"formula": "ZrNi2Si2", "space_group": "I4/mmm", "share_of_atoms": 0.333, "formation_energy_eV_per_atom": -0.844, "structure_is_from": "the Materials Project"}], "energy_above_that_mixture_meV_per_atom": -12}, "structure": {"cell": {"a": 3.738, "c": 9.918}, "sites": [["Zr", "2a", 0, 0, 0], ["Ni", "2c", 0, 0.5, 0.25], ["Cu", "2d", 0, 0.5, 0.75], ["Si", "4e", 0, 0, 0.3836]], "relaxed_in": "r²SCAN", "before_relaxation": {"source": "a calculated one from the Alexandria database", "space_group": "I-4m2", "cell": {"a": 3.761, "c": 10.012}, "sites": [["Zr", "2a", 0, 0, 0], ["Ni", "2c", 0, 0.5, 0.25], ["Cu", "2d", 0, 0.5, 0.75], ["Si", "4e", 0, 0, 0.3842]]}}, "notes_on_the_results": {"notes": ["The formation energy is relative to ω-Zr (lower in r²SCAN than its usual form), ferromagnetic fcc Ni, fcc Cu and diamond Si.", "The relaxed crystal is itself among the listed phases, one from Alexandria.", "No lower state came from starting with parallel or opposed spins."]}, "run_times": {"relaxation_and_ground_state": ["The learned potential PET-OMat, first guess at the structure, which DFT may not use (5 atoms): 8 s on 4 vCPUs (AMD EPYC).", "r²SCAN single point, 9 runs: from 8 s (5 atoms, 512 k-points, light settings) to 36 s (10 atoms, 256 k-points, spin-polarised, light settings) on 4 vCPUs (Intel Xeon), summing to 2.9 min.", "r²SCAN single point (10 atoms, 288 k-points, spin-polarised, light settings): 16 s on 16 vCPUs (Intel Xeon).", "r²SCAN relaxation (5 atoms, 576 k-points, 4 steps): 27 s on 4 vCPUs (Intel Xeon).", "r²SCAN single point with band energies (5 atoms, 800 k-points, bands at 284 k-points): 30 s on 4 vCPUs (Intel Xeon).", "Together these used 20 vCPU-minutes."]}}